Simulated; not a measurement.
{"molecule": "LiI", "what": "The cross section and rate for the ionisation of lithium iodide by electrons, with its polarisability, in the gas", "formula": "ILi", "about": "Each species is calculated as one molecule in vacuum, in its lowest form found. Molecules are chosen to fill series, and some have never been made.", "series": ["The ions of MI, in the gas", "The ions of LiX, in the gas"], "method": {"structure": "The lowest form found of the neutral, a singlet, from starts that the learned potential OrbMol-v2 proposed. It was relaxed in ωB97X-D3(BJ), in PySCF.", "cross_section": "The binary-encounter-Bethe (BEB) model of Kim and Rudd (Phys. Rev. A 50, 3954), a formula with no fitted constant, on the binding and kinetic energies of Hartree–Fock orbitals from PySCF 2.15.1. Those are in def2-TZVP. The level with the largest share (93%) of the orbital that ωB97X-D3(BJ)'s ion lacks is moved to ωB97M-V's vertical ionisation energy, as is any that lies above that, and the others keep Hartree–Fock's energies, which are often too deep. The rates depend strongly on those levels, so they're rougher than the peak. It's the total over all the ions that a collision gives, but leaves out excitation followed by autoionisation. Orbitals of like energies are listed together. Atoms beyond Ne have that basis uncontracted, and SBKJC core potentials, after Huo and Kim (Chem. Phys. Lett. 319, 576). Ionisation from those cores is left out.", "on_G₀W₀'s_levels": "The same sum, on ωB97X-D3(BJ)'s orbitals in that basis, with their binding energies from PySCF's G₀W₀ (density-fitted, by analytic continuation), and with no level moved. Each estimates a band of the photoelectron spectrum, without spin–orbit coupling, though beyond about 20 eV a real band often breaks up into satellites. Levels that DFT puts deeper than 40 eV only keep DFT's energies, and are marked so. A level's make-up is Löwdin's, in the free atoms' orbitals.", "dipole_and_polarisability": "ωB97M-V without its VV10 term, in PySCF, with all electrons in x2c-TZVPPall and diffuse functions. The polarisability is the electronic part alone, from the dipole in small static fields."}, "checks_against_measurements": ["On 13 measured peak cross sections of main-group molecules (etchants, CO2 and halides of Si, Ga, Ge and Sn), BEB on Hartree–Fock's levels is off by a mean of 1.54 Å² (20.6%), and it misses the limits that were set beforehand (20% in values, 50% in their differences, and 85% of those with the right sign). Its mean signed error is -9.8%, and its largest is 3.71 Å². Its differences between related molecules are 38% off, and 10 of the 11 that are clearly not zero have the right sign. On those 13, BEB on G₀W₀'s levels is off by 22.7%, and misses the limits too. On 7 more (alcohols, oxides of nitrogen and C2H2), which are too few to judge, the two are off by 12.5% and 20.6%, or 16.1% and 19.5% with a rough value for SiMe4.", "The rates, and the cross sections away from the peak, aren't checked.", "On 240 measured photoelectron bands up to 20 eV, of 50 small closed-shell molecules with no metal (matched in order), G₀W₀ is off by a mean of 0.24 eV (1.6%) and at most 1.0 eV, which passes the limit of 3% that was set beforehand. On 58 measured first bands of closed shells, many with heavy atoms, G₀W₀ is off by a mean of 0.15 eV (1.3%) and at most 0.5 eV, which passes the limit of 3% that was set beforehand. Radicals' aren't checked.", "On 16 measured polarisabilities (of hydrides, halides, three metallocenes and OsO4), ωB97M-V is off by a mean of 0.31 Å³ (3.6%), which passes the limit of 6% that was set beforehand, as do its trends. It had no case like this one, so this counts as unchecked."], "vertical_ionisation_energy_eV": {"ωB97M-V": 8.38, "PBE0-D3(BJ)": 8.44, "r²SCAN-D4": 8.46, "B2GP-PLYP-D3(BJ)": 8.37, "CCSD(T)": 8.4}, "Hartree–Fock_orbitals_[binding_eV,kinetic_eV,electrons]": [[8.7, 11.9, 4, "moved to the ionisation energy"], [9.6, 13.2, 2], [22.2, 10.2, 2], [68.2, 98.1, 2]], "BEB_cross_section_Å²": {"10 eV": 1.2, "12 eV": 2.93, "15 eV": 4.96, "20 eV": 7.07, "30 eV": 8.92, "50 eV": 9.34, "70 eV": 8.73, "100 eV": 7.68, "200 eV": 5.32, "500 eV": 2.83, "1000 eV": 1.65}, "its_peak": {"eV": 43, "Å²": 9.42}, "BEB_rate_coefficient_for_Maxwellian_electrons_m³_per_s": {"kT = 2 eV": {"value": 1.3e-15, "with_the_methods'_highest_and_lowest_ionisation_energies": [1.3e-15, 1.3e-15]}, "kT = 3 eV": {"value": 7.2e-15, "with_the_methods'_highest_and_lowest_ionisation_energies": [7e-15, 7.2e-15]}, "kT = 5 eV": {"value": 3.1e-14, "with_the_methods'_highest_and_lowest_ionisation_energies": [3e-14, 3.1e-14]}, "kT = 10 eV": {"value": 1.1e-13, "with_the_methods'_highest_and_lowest_ionisation_energies": [1e-13, 1.1e-13]}}, "on_G₀W₀'s_levels": {"G₀W₀_levels_[binding_eV,kinetic_eV,electrons,make-up]": [[8.6, 12.1, 4, "99% I 5p"], [9.4, 13.5, 2, "94% I 5p"], [19.1, 10.4, 2, "95% I 5s"], [59.0, 98.1, 2, "100% Li 1s", "DFT's"]], "BEB_cross_section_Å²": {"10 eV": 1.06, "12 eV": 2.75, "15 eV": 4.76, "20 eV": 6.89, "30 eV": 8.9, "50 eV": 9.38, "70 eV": 8.79, "100 eV": 7.75, "200 eV": 5.38, "500 eV": 2.87, "1000 eV": 1.67}, "its_peak": {"eV": 44, "Å²": 9.44}, "BEB_rate_coefficient_for_Maxwellian_electrons_m³_per_s": {"kT = 2 eV": 1.2e-15, "kT = 3 eV": 6.8e-15, "kT = 5 eV": 3e-14, "kT = 10 eV": 1e-13}, "agreement": "Its first level, at 8.58 eV, is 1% below ωB97M-V's vertical ionisation energy without its spin–orbit shift. Its peak is within 1% of that on Hartree–Fock's levels, and its rate at kT = 3 eV is 6% below theirs."}, "in_ωB97M-V": {"dipole_moment_D": 7.29, "mean_polarisability_Å³": 7.7}, "atoms_in_ωB97X-D3(BJ)_Å": "Li 0.000 0.000 0.000; I 0.043 0.832 2.221", "run_times": ["ωB97X-D3(BJ) relaxations of a neutral species, with its vibrations, and its single points in four functionals and with spin–orbit coupling, and its ions at that structure, its Hartree–Fock orbitals and its dipole in small fields, in PySCF (2 atoms): 68 s on 4 vCPUs (AMD EPYC).", "ωB97X-D3(BJ) single points of a neutral and its cation, with the neutral's Hartree–Fock orbitals and G0W0 levels, in PySCF (2 atoms): 9 s on 4 vCPUs (AMD EPYC)."]}